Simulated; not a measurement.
{"formula": "Si", "space_group": "Fd-3m", "property": "point defect", "of": {"defect": "H on Si's site"}, "method": {"name": "r²SCAN supercell at one k-point, searched from several starting structures in PBEsol, corrected for its size, and set against HSE06's band edges, with the energies of the states that are stable or nearly so from a larger supercell of 128 atoms", "program": "VASP 6.6.1, with our DFT code for the band edges and the permittivity, and pydefect 0.10.1 for the correction", "known_error": "This sort of defect wasn't checked systematically, but donors' levels deeper than 0.1 eV were 0.4 eV from measured ones on average, and anion vacancies' 0.6 eV; formation energies were 0.5 eV off for Schottky and Frenkel pairs, nearly all in halides, and a like calculation of neutral oxygen vacancies was 0.8 eV off; those tests had no larger supercell."}, "notes": ["H₂ is taken as no richer than at 1000 K and 1 bar, and all else is at 0 K."], "values": {"host_band_gap_eV": 1.15, "stable_charges": [1, 0, -1], "transition_levels": [{"charges": "+1/0", "above_valence_band_eV": 0.39, "below_conduction_band_eV": 0.75}, {"charges": "0/-1", "above_valence_band_eV": 0.92, "below_conduction_band_eV": 0.22}], "formation_energy_with_fermi_level_at_valence_band_top_eV": {"+1": 3.5, "0": 3.89, "-1": 4.82, "-2": 6.11, "-3": 7.87}, "formation_energy_with_fermi_level_in_mid_gap_eV": 3.89, "growth_for_these_energies": {"favours_the_defect": "most", "chemical_potentials_from_elements_at_0_K_eV": {"H": -0.71, "Si": 0.0}, "in_equilibrium_with": ["H₂ gas at 1000 K and 1 bar"]}, "unpaired_electrons": {"+1": 0, "0": 1, "-1": 0}, "capture_of_a_carrier": {"charge_before": 1, "captures": "electron", "zero_phonon_line_eV": 0.75, "relaxation_energy_eV": 0.18, "mean_phonon_energy_meV": 54, "huang_rhys_factor": 3.4, "classical_barrier_to_nonradiative_capture_eV": 0.44, "emission_peak_if_radiative_eV": 0.57, "emission_width_at_300_K_eV": 0.26}}, "measured": ["Measured on Si (Fd-3m): defect level below the conduction band 0.2 eV (for H, donor (+/0), bond-centre site, DLTS).", "Measured on Si (Fd-3m): defect level below the conduction band 175 meV (single crystal, for H, donor (0/+), bond-centred H, electron emission activation energy, Laplace DLTS).", "Measured on Si (Fd-3m): defect level below the conduction band 0.6 eV (for H, acceptor, H0/H- transition, isolated monatomic hydrogen, approximate, capacitance transient).", "Measured on Si (Fd-3m): defect level below the conduction band 0.16 eV (for H, donor, DLTS).", "Measured on Si (Fd-3m): defect level below the conduction band 0.6 eV (for H, acceptor (0/-), isolated atomic hydrogen).", "Measured on Si (Fd-3m): defect level below the conduction band 0.164 eV (for H, donor, 0/+ transition, isolated H at bond-centre site, thermal ionisation energy, DLTS)."], "structure": {"origin_choice": 2, "cell": {"a": 5.444}, "sites": [["Si", "8a", 0.125, 0.125, 0.125]], "relaxed_in": "r²SCAN", "starting_structure": "a measured one from the Crystallography Open Database"}, "ground_state": {"method": "r²SCAN", "program": "our DFT code", "energy_above_hull_meV_per_atom": 0, "magnetic_order": "none"}, "notes_on_the_results": {"notes": ["Charges from +1 to −3 were calculated, in a supercell of 54 atoms whose images lie 11.5 Å apart. There, at one mean-value k-point, away from Γ, VASP relaxed 19 defect structures with PBEsol, and then, with r²SCAN, the best at each charge that the defect held. A relaxation stops, often at its first step in the second functional, once it is predicted to gain under 4 meV more in the first or 8 meV in the second, and that gain is counted. One that runs out of steps may have up to 50 meV left. The size correction (after Kumagai and Oba) uses a static permittivity of 11.7.", "Aligned by the mean electrostatic potential, HSE06's valence-band top lies 0.27 eV below r²SCAN's, and its conduction-band bottom 0.09 eV above r²SCAN's, whose gap is 0.79 eV with the supercell's settings. Unless it is said below, a deep level stays put while those edges move, so its depth changes by that edge's shift.", "With r²SCAN, VASP also relaxed the states that are stable or nearly so in a larger supercell, of 128 atoms whose images lie 15.4 Å apart, and corrected them likewise. That changed their energies by +0.27 eV at +1, +0.18 eV at 0, +0.18 eV at −1 and +0.09 eV at −2. The results include those changes, while the structures, the relaxation that follows a capture and any other state's energy are the first cell's. Counting from the valence-band top, the first cell alone gave (+1/0) at 0.49 eV; (0/−1) at 0.93 eV. A still larger cell might move the formation energy by up to as much again, either way.", "At a charge of +1, it has 1 Si at 1.47 Å, where Si had 4 Si at 2.36 Å (of which 3 Si are now 2.84 to 3.05 Å away), and lies 1.0 Å off the site. At a charge of 0, with one unpaired electron and 47% of the atoms' spin on one Si, it has 1 Si at 1.49 Å, where Si had 4 Si at 2.36 Å (of which 3 Si are now 2.64 to 2.92 Å away), and lies 1.0 Å off the site. At a charge of −1, it has 2 Si at 1.60 to 2.03 Å, where Si had 4 Si at 2.36 Å (of which 2 Si are now 2.96 Å away), and lies 1.1 Å off the site.", "At a charge of −3 it or the atoms near it can rearrange, but the best such structure that was found misses being stable by 0.76 eV where it comes nearest: it has 2 Si at 1.50 to 2.16 Å, where Si had 4 Si at 2.36 Å (of which 2 Si are now 2.63 to 2.83 Å away), and lies 1.2 Å off the site.", "At a charge of +1 the defect can capture an electron from the conduction-band bottom, which frees 0.75 eV. The atoms then move, by 1.8 amu^½ Å in mass-weighted distance, and give 0.18 eV to phonons, so the emission peaks at 0.57 eV. By the forces that set off that motion, the phonons' mean energy is 54 meV, and so the Huang–Rhys factor is 3.4. That makes the band 0.23 eV wide at half its height in the cold, and 0.26 eV at 300 K. The two states' parabolas cross 0.44 eV up, which is the classical barrier to capture without light. Any error in HSE06's gap passes into these energies. Stiff modes rule the phonons' mean energy, so the Huang–Rhys factor is a lower bound. In our tests in GaN, this method's emission peaks were 0.15 to 0.9 eV too low.", "The size correction reaches 1.8 eV in the first supercell, so the energy at a charge of −3 is less sure. Only the nearest neighbours are listed, so longer bonds may be left out.", "The functionals r²SCAN, HSE06 and DD-RSH-CAM agree that this defect can turn positive (a donor level) or negative (an acceptor level), and that it is stable at a charge of +1, 0 and −1. A level counts here however deep it is, and needn't dope the crystal. Of the levels that can be compared, (+1/0) differs most: r²SCAN, HSE06 and DD-RSH-CAM put it 34%, 37% and 37% of the way up their gaps, and differ by 3% of the gap. These results aren't independent: each hybrid starts from r²SCAN's structures and spins and tries no other charge, and r²SCAN takes HSE06's band edges.", "Across a series of dopants on Si's site in this crystal, r²SCAN, HSE06 and DD-RSH-CAM agree on the trend of the levels that all three give as values. Among 11 dopants, 61 pairs of those levels have the same charges and lie at least 5% of the gap apart in some functional, and all three put 61 of these pairs in the same order. That leaves out any level that one of them doesn't settle, on which they may agree less. On whether a dopant can turn positive, negative, both or neither anywhere in the gap, they agree for 14 of the 19 whose stable charges all three give.", "The remaining notes are on the crystal's structure and ground state.", "At its size, the gap in r²SCAN is typically 20 to 40% too narrow, by our tests, and can be under half the real one."]}, "run_times": {"this_property": ["Our DFT code, r²SCAN single point (2 atoms, 6×6×6 k-mesh): 5 s on 4 vCPUs (Intel Xeon).", "Our DFT code, HSE06 single point with band energies (2 atoms, 7×7×7 k-mesh, bands at 3 k-points): 4 s on 16 vCPUs (Intel Xeon).", "Our DFT code, r²SCAN single point with band energies (2 atoms, 432 k-points, bands at 4 k-points): 5 s on 4 vCPUs (Intel Xeon).", "Our DFT code, r²SCAN DFPT Γ-point phonons, permittivity and Born charges with their ground state (2 atoms, 7×7×7 k-mesh, 12×12×12 k-mesh for the density and further k-points of its own for the field's response): 14 s on 4 vCPUs (Intel Xeon).", "pydefect, finite-size charge corrections, 24 runs: 2 s each on 4 vCPUs, summing to 48 s.", "Its runs, timed or not, include those on the perfect crystal, and any on an element, but not those behind its hull of competing phases."]}}